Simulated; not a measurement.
{"formula": "KCd2IO6", "space_group": "R3", "property": "electric field gradients and quadrupole couplings", "method": {"name": "r²SCAN", "program": "dft", "known_error": "In our tests on 74 crystals, 83 quadrupole couplings of various elements lay typically 10% from the measured ones, and within 25% four times in five, though small ones can be far off."}, "notes": ["The gradients are for atoms at rest. Vzz is the tensor's principal value of largest size. A coupling is the size of eQVzz/h, for the isotope's tabulated quadrupole moment Q (Stone, IAEA, INDC(NDS)-0833, 2021). A site's number counts its element's sites in the structure's order.", "Spin–orbit coupling is left out, which can move the gradients at and beside I. In our tests it moved some heavy elements' by next to nothing, and Bi's in Bi₂Se₃ by over half.", "The remaining notes are on the crystal's structure and ground state.", "The gap of an oxide of Zn, Cd, In or tetravalent Sn in r²SCAN is often half the real one."], "values": {"sites": {"K": {"Vzz_1e21_V_per_m2": 1.55, "asymmetry": 0.0, "isotope": "39K", "quadrupole_coupling_size_MHz": 2.26, "highest_NQR_line_MHz": 1.13}, "Cd1": {"Vzz_1e21_V_per_m2": 13.9, "asymmetry": 0.0}, "Cd2": {"Vzz_1e21_V_per_m2": 0.199, "asymmetry": 0.0}, "I": {"Vzz_1e21_V_per_m2": 0.45, "asymmetry": 0.0, "Vzz_axis": "along c", "isotope": "127I", "quadrupole_coupling_size_MHz": 7.51, "highest_NQR_line_MHz": 2.25}, "O1": {"Vzz_1e21_V_per_m2": 15.2, "asymmetry": 0.35, "isotope": "17O", "quadrupole_coupling_size_MHz": 9.41, "highest_NQR_line_MHz": 2.76}, "O2": {"Vzz_1e21_V_per_m2": 13.1, "asymmetry": 0.52, "isotope": "17O", "quadrupole_coupling_size_MHz": 8.13, "highest_NQR_line_MHz": 2.33}}}, "structure": {"cell": {"a": 5.718, "c": 15.212}, "sites": [["K", "3a", 0, 0, 0], ["Cd", "3a", 0, 0, 0.2117], ["Cd", "3a", 0, 0, 0.7271], ["I", "3a", 0, 0, 0.5198], ["O", "9b", 0.0555, 0.3866, 0.1188], ["O", "9b", 0.0903, 0.6962, 0.2637]], "relaxed_in": "r²SCAN", "starting_structure": "a calculated one from the Alexandria database"}, "ground_state": {"method": "r²SCAN", "program": "dft", "energy_above_hull_meV_per_atom": 0, "magnetic_order": "none"}, "notes_on_the_results": {"notes": ["By Löwdin's projections, I's p orbital along the axis of Vzz holds 0.83 electrons, and the two across it 0.84 each on average. These counts move charge from anions to cations, so they compare only between sites with like neighbours, and to about 0.03 electron. In our tests an imbalance of under 0.2 electron followed the gradient poorly."]}, "run_times": {"this_property": ["r²SCAN single point with electric field gradients (10 atoms, 320 k-points): 15 s on 4 vCPUs (AMD EPYC).", "r²SCAN single point (10 atoms, 320 k-points): 15 s on 4 vCPUs (AMD EPYC).", "Together these used 2.0 vCPU-minutes."]}}